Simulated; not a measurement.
{"formula": "Rb2KCuF6", "space_group": "I4/m", "property": "Bader charges", "method": {"name": "r²SCAN, with Bader's analysis of the density", "program": "our DFT code", "known_error": "In our tests on over 100 crystals, our DFT code's and VASP's mean charges of an element differed by 0.01 e in the median, and by about 0.3 e at most, in perchlorates, where our DFT code's match a calculation with all the electrons."}, "notes": ["A Bader charge is not an oxidation state: in a salt it's usually smaller, and in an alloy it also counts how the atoms share the space.", "Our own script averages the atoms' charges, and gives any maximum of the density on a bond between two like atoms of a non-metal or metalloid to those atoms.", "The remaining notes are on the crystal's structure and ground state.", "r²SCAN can choose the wrong magnetic order, or give one to a crystal that really has none."], "caution": "The crystal's structure or ground state is in some doubt; see the notes after the results.", "values": {"mean_charges_e": {"Rb": 0.91, "K": 0.89, "Cu": 1.75, "F": -0.74}, "mean_basin_volumes_Å3": {"Rb": 26.0, "K": 17.2, "Cu": 6.9, "F": 15.3}}, "structure": {"cell": {"a": 6.181, "c": 8.779}, "sites": [["Rb", "4d", 0, 0.5, 0.25], ["K", "2a", 0, 0, 0], ["Cu", "2b", 0, 0, 0.5], ["F", "4e", 0, 0, 0.2844], ["F", "8h", 0.2633, 0.3061, 0]], "relaxed_in": "r²SCAN", "starting_structure": "a calculated one from the Alexandria database"}, "ground_state": {"method": "r²SCAN", "program": "our DFT code", "energy_above_hull_meV_per_atom": 0, "magnetic_order": "antiferromagnetic"}, "notes_on_the_results": {"notes": ["The remaining notes are on the crystal's structure and ground state.", "Without a U, the gap in r²SCAN of a compound with moments on an open d shell can be several times too narrow."]}, "run_times": {"this_property": ["Our DFT code, r²SCAN single point with Bader charges (20 atoms, 108 k-points, spin-polarised): 27 s on 16 vCPUs (AMD EPYC)."]}}